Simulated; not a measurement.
{"formula": "NiPt6Zn5", "space_group": "Immm", "property": "orbital make-up of the electronic states", "method": {"name": "r²SCAN, with Löwdin's projections of the states", "program": "our DFT code", "known_error": "In our tests on 61 crystals, our DFT code and VASP agreed within 0.05 eV on a centre and 1 point on a share nine times in ten, but another choice of orbitals often changes a share by 10 to 60% of itself, and typically moves a centre by 0.1 eV, or by 0.3 for an early metal's d and 0.7 for a metal's p."}, "notes": ["Our DFT code projects the states on free atoms' orbitals, made orthogonal by Löwdin's method, and our own script averages over energy, so counts and shares are approximate.", "A shell's centre is the mean energy of the middle 80% of its filled states, over all its element's atoms, and its marks are the means around their 10% and 90% points. Its count includes its share of the bonds, so a formally empty shell has one too.", "In our tests against measurement (in arXiv:1505.05245 and arXiv:2007.11150), r²SCAN put the d states of Zn and Cd 1.6 to 3.2 eV too high.", "Energies are from the Fermi level, and states are counted down to −12 eV, or −17 for Zn 3d. A shell may have gaps between its marks, so its centre is a mean and needn't be a level. Weight in a distant band can pull a mark far out, and the centre too.", "Densities of states are of both spins, and are converged to about 5%, except beside narrow peaks and in dips. Those at the Fermi level are averaged over about 0.1 eV, so beside a steep edge they take in its tail.", "The rest of the states lies in shells that aren't named, such as most elements' outer s, or in no orbital, as between the atoms. Most metals' empty p shells aren't projected on, so their neighbours' counts and shares take in part of that weight.", "These states are calculated without spin–orbit coupling, which would split Pt 5d.", "The remaining notes are on the crystal's structure and ground state.", "A non-collinear magnetic order, of which none was calculated, may be lower.", "r²SCAN can give a metal moments that are too large, or that the real one lacks, and can choose the wrong order."], "caution": "The crystal's structure or ground state is in some doubt; see the notes after the results.", "values": {"filled_shells": {"Ni 3d": {"electrons_per_atom": 8.8, "centre_eV": -1.82, "lower_mark_eV": -4.1, "upper_mark_eV": -0.5}, "Pt 5d": {"electrons_per_atom": 9.3, "centre_eV": -3.32, "lower_mark_eV": -6.0, "upper_mark_eV": -1.4}, "Zn 3d": {"electrons_per_atom": 10.0, "centre_eV": -7.3, "lower_mark_eV": -7.8, "upper_mark_eV": -6.1}}, "states_at_the_fermi_level_per_eV_per_atom": 0.33, "mean_states_per_eV_per_atom_in_ranges_from_the_fermi_level": {"−1.5 to 0 eV": 0.71, "−0.3 to 0 eV": 0.37, "0 to 0.3 eV": 0.31, "0 to 1.5 eV": 0.26}, "shares_at_the_fermi_level_percent": {"Pt 5d": 37, "Ni 3d": 30, "Zn 3d": 1, "the rest": 32}, "states_at_the_fermi_level_per_eV_per_atom_of_its_element": {"Ni 3d": 1.19, "Pt 5d": 0.25, "Zn 3d": 0.009}}, "structure": {"cell": {"a": 4.009, "b": 6.98, "c": 11.996}, "sites": [["Ni", "2a", 0, 0, 0], ["Pt", "4h", 0, 0.2508, 0.5], ["Pt", "8l", 0, 0.2492, 0.1664], ["Zn", "2d", 0.5, 0, 0.5], ["Zn", "4i", 0, 0, 0.3336], ["Zn", "4j", 0.5, 0, 0.1627]], "relaxed_in": "r²SCAN", "starting_structure": "a calculated one from the Alexandria database"}, "ground_state": {"method": "r²SCAN", "program": "our DFT code", "energy_above_hull_meV_per_atom": 6, "magnetic_order": "antiferromagnetic", "kind_of_order_is_decided_in_this_method": false}, "notes_on_the_results": {"notes": ["Within 1.5 eV of the Fermi level the density of states, per eV and atom and averaged over about 0.1 eV, is highest (1.35) at the lower end of that range. Within 1.5 eV of the Fermi level it is lowest (0.20) at +1.05 eV.", "The remaining notes are on the crystal's structure and ground state.", "The magnetic order is undecided, since the lowest states are too close to rank with confidence."]}, "run_times": {"this_property": ["Our DFT code, r²SCAN single point with density of states, 2 runs (24 atoms, 1,210-point k-mesh for the density of states, spin-polarised): 4.5 min (180 k-points) and 9.8 min (648 k-points) on 16 vCPUs (AMD EPYC)."]}}